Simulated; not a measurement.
{"material": "amorphous Zn₇₄Sn₁₄W₇In₅ oxide", "family": "amorphous oxide semiconductors", "design": {"base": "Zn", "second": "In", "second_percent": 5, "third": "Sn", "third_percent": 14, "fourth": "W", "fourth_percent": 7}, "nominal_atomic_percent": {"In": 2.17, "O": 56.62, "Sn": 6.07, "W": 3.04, "Zn": 32.1}, "method": "The learned potential PET-MAD-S 1.6 cooled 6 melts of about 98 atoms (starting temperature 2400 to 2700 K) at 52 to 160 K/ps, with its pressure corrected to DFT's, to 45% of their starting temperature, and then to 300 K in a few ps. r²SCAN+rVV10 then relaxed each glass's atoms and volume at 0 K. Springs kept the hot anions from pairing. So fast a quench leaves more disorder than a real glass has, and the composition may really crystallise or unmix. VASP then calculated the cells in r²SCAN+rVV10 at one k-point, without spin. A cell counts as relaxed if no force is over 0.15 eV/Å. A learned potential proposes how the ions follow a strain or a field, and directions in which it slides are pinned. That can leave one cell's modulus a fifth too high. The moduli are Voigt's averages, an upper bound. Neighbours are counted within 1.32 times the cation's usual distance to its three nearest anions, and their means are over the cations. The mean bond length averages each kind of bond's median. The formation energy is from the elements' crystals and molecules, whose runs had their own cutoff and k-meshes, with no correction. The electrons' responses are plain r²SCAN's. ε∞ is from our DFT code, by perturbation theory on a 3×3×3 mesh, with the cells as VASP had relaxed them. The ions' part of κ is VASP's, with Born charges from a finite field at one k-point. The spectrum is VASP's, of independent electrons on a 3×3×3 mesh, with the empty bands raised by HSE06's shift. Tauc's line is fitted where α is 30,000 to 200,000 per cm, and no gap is given where it ends well below the cells' lowest transitions. The index is at 633 nm, from our DFT code's ε∞, with that spectrum's dispersion.", "check_against_measurements": {"summary": "Against measurements on dense films and bulk glasses of oxides and oxynitrides, this method's mean error, and its root-mean-square error in a change, were: density 1% low and 5% (45 cases); Young's modulus 18% low and 21% (29 cases); index 1% high and 3% (34 cases); dielectric constant κ 3% low and 37% (76 cases); Tauc gap 13% low and 23% (31 cases, and 1 with no value). Over amorphous materials of all sorts, they were 1% high and 2% for 50 bond lengths, and 1% high and 13% for 53 coordination numbers. No formation energy or thermal conductivity was compared. Those cases had ε∞ from VASP's finite field at one k-point, so the index and κ with our DFT code's ε∞ haven't been compared with measurements.", "properties": {"density": {"bar": "met", "least_change_taken_as_resolved": "12%"}, "Young's modulus": {"bar": "missed, with an error in a change of 21% (23% among films), against a bar of 11% and 64% for predicting no change", "least_change_taken_as_resolved": "26%"}, "refractive index": {"bar": "missed, with an error in a change of 4.1% among films, against a bar of 3.5% and 19% for predicting no change", "least_change_taken_as_resolved": "7%"}, "dielectric constant κ": {"bar": "missed, with an error in a change of 37% (45% among films), against a bar of 15% and 90% for predicting no change", "least_change_taken_as_resolved": "57%"}, "mean bond length": {"bar": "missed, with an error in a change of 2.7% among films, against a bar of 2% and 22% for predicting no change", "least_change_taken_as_resolved": "4%"}, "mean coordination number": {"bar": "missed, with an error in a change of 13% (15% among films), against a bar of 10% and 69% for predicting no change", "least_change_taken_as_resolved": "17%"}}}, "density_g_per_cm3": {"mean": 6.117, "standard_error": 0.034, "cells": 5}, "youngs_modulus_gpa": {"mean": 97.613, "standard_error": 2.633, "cells": 5}, "refractive_index": {"mean": 2.127, "standard_error": 0.002, "cells": 3}, "static_dielectric_constant": {"mean": 14.554, "standard_error": 0.216, "cells": 3}, "mean_coordination": {"mean": 4.624, "standard_error": 0.059, "cells": 5}, "mean_bond_length_angstrom": {"mean": 1.999, "standard_error": 0.003, "cells": 5}, "formation_energy_ev_per_atom": {"mean": -1.695, "standard_error": 0.002, "cells": 5}, "reuss_lower_bound_on_youngs_modulus_gpa": 89.632, "neighbours": {"In": {"O": {"number": 5.1, "median_distance_angstrom": 2.133}}, "O": {"In": {"number": 0.183, "median_distance_angstrom": 2.133}, "Sn": {"number": 0.615, "median_distance_angstrom": 2.059}, "W": {"number": 0.291, "median_distance_angstrom": 1.866}, "Zn": {"number": 2.453, "median_distance_angstrom": 1.989}}, "Sn": {"O": {"number": 5.7, "median_distance_angstrom": 2.059}}, "W": {"O": {"number": 5.4, "median_distance_angstrom": 1.866}}, "Zn": {"O": {"number": 4.316, "median_distance_angstrom": 1.989}}}, "notes_on_the_results": {"remarks": ["2 of the 6 melts showed Bragg peaks at first, and ended amorphous only when cooled again, faster.", "Cell 2 gave no relaxation. The relaxation stalled.", "HSE06's highest filled and lowest empty levels at Γ, which may be a defect's, lie 2.58, 2.78, 2.68 eV apart in the cells. It puts the six levels on each side of the gap 1.18 eV further apart, on average, than r²SCAN does.", "No Tauc gap is given, since the fitted line ends below the cells' lowest transitions.", "The cells' own indices are 2.130, 2.126, 2.124, and those cells' mean density is 6.105 g/cm³."]}, "run_times": ["r²SCAN response to a field in our DFT code, 3 runs (97 to 99 atoms): 27 to 34 s each on one H100."]}